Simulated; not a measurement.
{"formula": "CaBi2HfO6", "space_group": "R3", "property": "phonon spectrum", "method": {"name": "harmonic phonons by finite displacements in r²SCAN", "program": "The DFT code for the forces and phonopy 4.13 for the dynamical matrices, with our own scripts for the force constants, their interpolation and the sums", "known_error": "In our tests of r²SCAN on insulators without moments, the highest optical frequency at Γ, without any longitudinal shift, was typically 1.3% from the measured one (91 crystals) and the entropy at 298 K 1.2% (62), with nine in ten within about 6 and 4%, but one soft polar mode was 30% too low. Those tests had phonopy's usual interpolation, and not this one, which hasn't been tested against measurement. It's least sure for the softest sound waves, which it can make too stiff or too soft, and so for the displacements, above all in layers, chains or molecules."}, "notes": ["The force constants are from frozen waves at 4 distinct wavevectors, on a superlattice that is at least 11 Å across.", "The LO–TO splitting is from Born charges and ε∞ found by perturbation theory with r²SCAN.", "The optical frequencies at Γ are without the shift of the longitudinal modes.", "The sums over the modes are given whether or not the crystal survives to each temperature, and leave out anharmonicity and thermal expansion.", "An instability between the calculated wavevectors could be missed, as could a weak one to a uniform strain.", "The Debye temperature is that of a Debye spectrum with the same mean frequency, and can lie far from the usual one, which rests on the sound waves.", "Wavevectors q are in the reciprocal axes of the conventional cell.", "The vibrations are calculated without spin–orbit coupling, which can shift them with such heavy atoms.", "The remaining notes are on the crystal's structure and ground state.", "With spin–orbit coupling a gap in r²SCAN is usually too narrow, so it needn't be nearer the real one than the gap without."], "structure": {"cell": {"a": 5.913, "c": 14.847}, "sites": [["Ca", "3a", 0, 0, 0], ["Bi", "3a", 0, 0, 0.2172], ["Bi", "3a", 0, 0, 0.7148], ["Hf", "3a", 0, 0, 0.5053], ["O", "9b", 0.0123, 0.4195, 0.78], ["O", "9b", 0.0284, 0.7519, 0.6079]], "relaxed_in": "r²SCAN", "starting_structure": "a calculated one from the Alexandria database"}, "values": {"has_imaginary_modes": false, "highest_frequency_cm-1": 660, "optical_frequencies_at_gamma_cm-1": [72, 72, 103, 129, 129, 140, 211, 223, 223, 248, 249, 249, 253, 280, 280, 312, 322, 322, 379, 379, 459, 459, 460, 496, 496, 531, 658], "highest_longitudinal_frequency_at_gamma_cm-1": 660, "frequencies_at_zone_boundary_cm-1": {"q = (1/2, 0, 1/2)": [41, 52, 68, 70, 77, 88, 134, 138, 165, 180, 197, 237, 240, 242, 252, 263, 274, 294, 323, 330, 364, 372, 421, 452, 464, 498, 502, 536, 590, 653], "q = (0, 1/2, 1)": [44, 54, 64, 69, 81, 101, 114, 125, 147, 167, 204, 213, 218, 229, 251, 264, 272, 291, 312, 346, 370, 379, 446, 462, 473, 486, 500, 527, 579, 649], "q = (0, 0, 3/2)": [53, 53, 63, 63, 72, 88, 151, 151, 165, 191, 191, 210, 234, 248, 248, 258, 274, 274, 339, 339, 377, 377, 447, 458, 458, 499, 499, 538, 564, 655]}, "dispersion_cm-1": {"(ζ, 0, 0)": {"ζ = 0": [0, 0, 0, 72, 84, 103, 129, 140, 148, 211, 223, 242, 248, 249, 253, 255, 280, 311, 312, 322, 367, 379, 422, 459, 460, 472, 496, 531, 604, 658], "ζ = 3/4*": [40, 55, 68, 73, 81, 87, 125, 145, 167, 193, 207, 218, 235, 245, 250, 262, 270, 297, 311, 338, 362, 379, 445, 458, 464, 481, 503, 539, 573, 653], "ζ = 3/2": [44, 54, 64, 69, 81, 101, 114, 125, 147, 167, 204, 213, 218, 229, 251, 264, 272, 291, 312, 346, 370, 379, 446, 462, 473, 486, 500, 527, 579, 649]}, "(ζ, ζ, 0)": {"ζ = 0": [0, 0, 0, 72, 84, 103, 129, 140, 148, 211, 223, 242, 248, 249, 253, 255, 280, 311, 312, 322, 367, 379, 422, 459, 460, 472, 496, 531, 604, 658], "ζ = 1/3*": [54, 60, 68, 73, 80, 89, 116, 143, 160, 184, 201, 219, 234, 244, 254, 260, 276, 295, 321, 346, 357, 370, 427, 435, 473, 498, 502, 538, 582, 649], "ζ = 1/2": [44, 54, 64, 69, 81, 101, 114, 125, 147, 167, 204, 213, 218, 229, 251, 264, 272, 291, 312, 346, 370, 379, 446, 462, 473, 486, 500, 527, 579, 649]}, "(0, 0, ζ)": {"ζ = 0": [0, 0, 0, 72, 72, 104, 129, 129, 163, 223, 223, 235, 249, 249, 249, 257, 280, 280, 322, 322, 379, 379, 434, 459, 459, 496, 496, 529, 557, 660], "ζ = 3/4*": [24, 27, 54, 72, 76, 96, 128, 143, 162, 194, 220, 228, 245, 247, 252, 258, 271, 293, 311, 344, 358, 391, 441, 457, 459, 494, 501, 532, 561, 658], "ζ = 3/2": [53, 53, 63, 63, 72, 88, 151, 151, 165, 191, 191, 210, 234, 248, 248, 258, 274, 274, 339, 339, 377, 377, 447, 458, 458, 499, 499, 538, 564, 655]}}, "density_of_states": {"bin_width_cm-1": 40, "percent_of_modes": [1, 13, 7, 7, 6, 9, 13, 6, 6, 5, 2, 8, 6, 3, 3, 0, 3]}, "mean_frequency_cm-1": 284, "mean_frequency_by_element_cm-1": {"Ca": 245, "Bi": 99, "Hf": 155, "O": 373}, "debye_temperature_of_the_mean_frequency_K": 544, "widest_gap_cm-1": 44, "branch_groups": [{"branches": 22, "range_cm-1": [0, 391], "kinetic_energy_percent": {"O": 47, "Bi": 27, "Ca": 13, "Hf": 13}}, {"branches": 5, "range_cm-1": [420, 508], "kinetic_energy_percent": {"O": 96}}, {"branches": 1, "range_cm-1": [527, 543], "kinetic_energy_percent": {"O": 97}}, {"branches": 1, "range_cm-1": [557, 604], "kinetic_energy_percent": {"O": 94}}, {"branches": 1, "range_cm-1": [648, 660], "kinetic_energy_percent": {"O": 99}}], "zero_point_energy_meV_per_atom": 52.7, "vibrational_free_energy_meV_per_atom": {"50 K": 52, "100 K": 49, "200 K": 36, "298 K": 14, "600 K": -92, "1000 K": -290}, "vibrational_entropy_J_per_K_mol_atoms": {"50 K": 3.0, "100 K": 8.0, "200 K": 17.6, "298 K": 25.3, "600 K": 41.0, "1000 K": 53.4}, "isochoric_heat_capacity_J_per_K_mol_atoms": {"50 K": 4.8, "100 K": 10.3, "200 K": 17.5, "298 K": 20.7, "600 K": 23.7, "1000 K": 24.5}, "isochoric_specific_heat_at_298_K_J_per_g_K": 0.283, "mean_on_site_force_constant_N_per_m": {"Ca": 156, "Bi": 183, "Hf": 365, "O": 150}, "rms_displacement_along_one_axis_at_298_K_Å": {"Ca": 0.086, "Bi": 0.091, "Hf": 0.075, "O": 0.099}, "rms_displacement_along_one_axis_at_0_K_Å": {"Ca": 0.045, "Bi": 0.033, "Hf": 0.03, "O": 0.06}, "rms_displacement_by_axis_at_298_K_Å": {"Ca": {"c": 0.086, "perpendicular to c": 0.087}, "Bi": {"c": 0.085, "perpendicular to c": 0.094}, "Hf": {"c": 0.078, "perpendicular to c": 0.073}, "O": {"c": 0.098, "perpendicular to c": 0.1}}}, "ground_state": {"method": "r²SCAN", "program": "dft", "energy_above_hull_meV_per_atom": 54, "magnetic_order": "none"}, "notes_on_the_results": {"notes": ["For the interpolation, each force constant, apart from the dipoles' part, which is summed by Ewald's method, is shared among its pair's periodic images, with weights that fall as the seventh power of their distance, and the shares are then adjusted to meet Born and Huang's conditions of rotational invariance and zero stress. That leaves the modes at the superlattice's own wavevectors as they were calculated.", "The zone's boundary is listed only where a wave doubles the cell. The softest mode there has 61% of its kinetic energy on Bi, 21% on Hf and 15% on O. O moves furthest.", "The dispersion's lines are in the reciprocal axes of the conventional cell, and run from Γ up to the wave that doubles the primitive cell. A point with * is interpolated, which is least sure for the lowest branches, and can make a real mode imaginary, or an imaginary one real. At ζ = 0 the longitudinal modes have their shift for that direction.", "The remaining notes are on the crystal's structure and ground state.", "Without spin–orbit coupling, a wide gap in r²SCAN of an oxide of Bi is typically within about 10% of the measured edge of absorption."]}, "run_times": {"this_property": ["r²SCAN single point, 93 runs: from 10 s (10 atoms, 4×4×4 k-mesh) to 28 s (20 atoms, 32 k-points) on 4 vCPUs (AMD EPYC), summing to 34 min.", "r²SCAN DFPT permittivity and Born charges with their ground state (10 atoms, 4×4×4 k-mesh, further k-points of its own for the field's response): 11 s on 16 vCPUs (AMD EPYC).", "phonopy, phonon spectrum and thermal properties from given force constants (10 atoms): 5 s on 4 vCPUs (AMD EPYC).", "phonopy, phonon spectrum and thermal properties from given force constants (10 atoms): 38 s on 1 vCPU (Intel Xeon).", "phonopy, phonon density of states from given force constants (10 atoms): 16 s on 1 vCPU (Intel Xeon).", "phonopy, phonon dispersion from given force constants (10 atoms): 1 s on 1 vCPU (Intel Xeon).", "Together these used 2.3 vCPU-hours."]}}